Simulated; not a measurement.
{"formula": "KAg2PS4", "space_group": "I-42m", "property": "Bader charges", "method": {"name": "r²SCAN, with Bader's analysis of the density", "program": "our DFT code", "known_error": "In our tests on over 100 crystals, our DFT code's and VASP's mean charges of an element differed by 0.01 e in the median, and by about 0.3 e at most, in perchlorates, where our DFT code's match a calculation with all the electrons."}, "notes": ["A Bader charge is not an oxidation state: in a salt it's usually smaller, and in an alloy it also counts how the atoms share the space.", "Our own script averages the atoms' charges, and gives any maximum of the density on a bond between two like atoms of a non-metal or metalloid to those atoms.", "The remaining notes are on the crystal's structure and ground state.", "r²SCAN puts Cu's and Ag's filled d levels too high, so such a compound's gap is typically 0.6 to 1.1 eV too narrow, and can close."], "values": {"mean_charges_e": {"K": 0.84, "Ag": 0.45, "P": 1.53, "S": -0.81}, "mean_basin_volumes_Å3": {"K": 20.1, "Ag": 22.3, "P": 10.4, "S": 26.6}}, "structure": {"cell": {"a": 6.632, "c": 8.247}, "sites": [["K", "2a", 0, 0, 0], ["Ag", "4d", 0, 0.5, 0.25], ["P", "2b", 0, 0, 0.5], ["S", "8i", 0.1813, 0.1813, 0.3601]], "relaxed_in": "r²SCAN", "starting_structure": "a measured one from the Crystallography Open Database"}, "ground_state": {"method": "r²SCAN", "program": "our DFT code", "energy_above_hull_meV_per_atom": 0, "magnetic_order": "none"}, "run_times": {"this_property": ["Our DFT code, r²SCAN single point with Bader charges (8 atoms, 192 k-points): 9 s on 4 vCPUs (AMD EPYC)."]}}